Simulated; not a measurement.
{"formula": "PbF4", "space_group": "I4/mmm", "property": "electronic permittivity and Born charges", "method": {"name": "HSE06 perturbation theory, with the ions held, on the structure from r²SCAN+rVV10", "program": "dft", "known_error": "In our tests of HSE06 on 19 crystals without moments, the electronic permittivity was typically 2% from the measured one, and at worst 35% too low."}, "notes": ["The indices and the reflectance, at normal incidence, hold well below the gap and above the vibrations, and the polarisability is by Clausius and Mossotti's relation. A single permittivity is a mean over directions, and the single index and the reflectance follow from the mean electronic permittivity. The principal indices are listed lowest first, and the birefringence is their spread.", "Tensors have x along a and y in the plane of a and b, and a Born tensor is that of the atom at its site's listed position, with a row for each direction of the field. An element's sites are numbered in the structure's order.", "The structure's stability wasn't tested in HSE06.", "The values leave out spin–orbit coupling.", "The remaining notes are on the crystal's structure and ground state.", "A real form can lie above another if it is made at high pressure or temperature. DFT can also misrank two forms, as r²SCAN puts rutile above anatase, and hcp Co above bcc.", "The gap of a halide in r²SCAN+rVV10 is typically 25 to 35% too narrow, by our tests."], "structure": {"cell": {"a": 4.276, "c": 7.72}, "sites": [["Pb", "2a", 0, 0, 0], ["F", "4c", 0, 0.5, 0], ["F", "4e", 0, 0, 0.2555]], "relaxed_in": "r²SCAN+rVV10", "starting_structure": "a measured one from the Crystallography Open Database"}, "values": {"electronic_permittivity": 2.65, "refractive_index": 1.63, "principal_refractive_indices": [1.625, 1.625, 1.633], "birefringence": 0.008, "reflectance_below_the_gap": 0.057, "electronic_polarisability_Å3_per_formula_unit": 5.98, "electronic_permittivity_tensor": [[2.64, 0, 0], [0, 2.64, 0], [0, 0, 2.67]], "born_charges_e": [{"site": "Pb", "mean": 4.24, "tensor": [[4.62, 0, 0], [0, 4.62, 0], [0, 0, 3.49]]}, {"site": "F1", "mean": -1.31, "tensor": [[-0.65, 0, 0], [0, -2.6, 0], [0, 0, -0.68]]}, {"site": "F2", "mean": -0.81, "tensor": [[-0.68, 0, 0], [0, -0.68, 0], [0, 0, -1.07]]}]}, "ground_state": {"method": "r²SCAN+rVV10", "program": "dft", "energy_above_hull_meV_per_atom": 33, "magnetic_order": "none"}, "notes_on_the_results": {"notes": ["The remaining notes are on the crystal's structure and ground state.", "The crystal lies 33 meV per atom above another structure of this formula, one from OQMD in space group I4_1/amd."]}, "run_times": {"this_property": ["HSE06 single point (5 atoms, 75 k-points): 4 s on 16 vCPUs (Intel Xeon).", "HSE06 DFPT permittivity and Born charges with their ground state (5 atoms, 75 k-points, further k-points of its own for the field's response): 23 s on 16 vCPUs (Intel Xeon).", "Together these used 7.2 vCPU-minutes."]}}